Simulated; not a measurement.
{"property": "adsorption energy", "adsorbate": "RuCp2", "adsorbate_name": "bis(cyclopentadienyl)ruthenium", "adsorbate_formula": "C10H10Ru", "surface": "bare MgO(100)", "series": ["Adsorption of compounds of Ru on bare MgO(100), changing the ligands", "Adsorption of the compounds MCp2 on bare MgO(100), changing the central atom M", "Adsorption of RuCp2 on bare oxides, changing the oxide"], "definition": "The energy of the slab with one adsorbate, less those of the relaxed clean slab and the free adsorbate, so that a negative one means binding. It has no zero-point, thermal or spin–orbit term.", "method": "Plane-wave PAW DFT, with a dipole correction and Gaussian smearing of 0.01 eV, extrapolated to none. r²SCAN+rVV10 relaxed the slabs at a cutoff of 570 eV with the Γ point. rev-vdW-DF2, RPBE-D3, HSE06-D3 and ωB97M-V are self-consistent single points on those structures, at 510 eV (570 for ωB97M-V). D3 is the dftd3 library's, with zero damping for RPBE and Becke–Johnson damping for HSE06. The free adsorbate is in a box, at Γ, relaxed from a conformer that the learned potential OrbMol chose. The DFT code's cutoffs are the middle of a smooth edge, and its single points have its search for lower electronic states. The slab's runs have no spin, and that with the adsorbate was tested for a magnetic state.", "slab": "The slab was cut from the bulk crystal, with 3 planes, of which the lowest is held. Its back is bare and relaxed. Its cell has 48 Mg and 48 O, and one adsorbate on one side, which is 0.71 per nm².", "search": "The learned potential PET-MAD with D3 and another learned potential proposed poses from 240 starts and 48 further moves. DFT took a few steps in 14 trials, and went on to relax 4. The search was for the whole molecule, and didn't look for its reactions, whose products may lie much lower. A further search with PET-MAD, from 80 more starts, let the molecule's ligands slip on its metal, and DFT's trials include its best whole poses. Starts were put in contact, so a barrier may lie between the gas and a structure here.", "known_errors": "Against 25 measured energies of small molecules on bare MgO, TiO₂ and ZnO, r²SCAN+rVV10 passed our check. It missed them by 0.12 eV on average (20% of their mean), always binding too strongly, and changes between like cases by 0.08 eV (23%). The other methods' errors in the energies were 9% in rev-vdW-DF2, 17% in RPBE-D3, 24% in HSE06-D3 and 19% in ωB97M-V. None of those adsorbates had Ru, so this case counts as unchecked. In 76 adsorptions of molecules on silicon and, less often, its oxide and nitride, mostly weak ones, the mean differences from our values corrected to CCSD(T) were 8% (0.05 eV) for r²SCAN+rVV10, 10% for rev-vdW-DF2, 12% for ωB97M-V, 15% for RPBE-D3 and 17% for HSE06-D3. In 70 random cases, two searches that were at least as thorough as this one differed by over 0.05 eV in five (by up to 1.2 eV, or about 50%), and in a sixth only one of them found a minimum with the molecule whole. So a lower structure is missed in a few per cent or more. In 25 cases, 1.3 to 2 times the area moved the energy by 0.02 eV on average (1%), and 0.19 at most. In 27 cases on nine crystalline faces, a slab half as thick again moved it by 0.01 eV on average (1%) and 0.08 at most, but on rutile TiO₂(110) the thickness moved it by up to 0.3 eV (12%).", "adsorption_energy_eV": {"r²SCAN+rVV10": -0.58, "rev-vdW-DF2": -0.47, "RPBE-D3": -0.83, "HSE06-D3": -0.88, "ωB97M-V": -0.62}, "agreement": "The 5 functionals agree on the sign. They span 0.41 eV, or 71% of r²SCAN+rVV10's value.", "log10_of_the_desorption_rate_per_s": {"about": "Only an estimate, which takes the binding energy for the barrier. Its prefactor of 1e16 per second is assumed, and could be off by two or three powers of ten. Each 0.1 eV of error in the energy is about another, and r²SCAN+rVV10 mostly binds too strongly, so the true rate is probably higher, and may lie outside the range. A reaction may come first.", "150 °C": {"r²SCAN+rVV10": 9, "range_over_the_functionals": [6, 10]}, "300 °C": {"r²SCAN+rVV10": 11, "range_over_the_functionals": [8, 12]}}, "in_r²SCAN+rVV10": {"geometry": {"about": "A bond here is a distance within 0.4 Å of the sum of two covalent radii, or 0.3 Å with H.", "binding": "No atom of it is within bonding distance of the surface, and it has no ordinary hydrogen bond.", "pair_that_comes_nearest_to_a_bond_ang": {"adsorbate H to surface Mg": 2.98}, "height_of_its_lowest_C_over_the_outermost_Mg_and_O_ang": 3.27, "largest_move_in_the_slab_but_for_H_ang": {"Mg": 0.02}, "shortest_distance_to_its_periodic_images_ang": 7.51}, "parts_of_the_energy_eV": {"straining_the_slab": 0.0, "straining_the_adsorbate": 0.01, "joining_the_two_in_those_shapes": -0.59}, "rVV10's_term_within_the_whole_eV": -0.36, "bader_charges_e": {"net_on_the_adsorbate's_atoms": -0.07}, "dipole_of_the_free_adsorbate_debye": 0.0, "shift_of_the_vacuum_level_on_adsorption_eV": -0.02, "structure": {"about": "In Å, from the slab's nearest atom, with z along the outward normal.", "cell_ang": [[11.866, 0.0, 0.0], [0.0, 11.866, 0.0], [0.0, 0.0, 25.0]], "adsorbate": ["Ru -1.49 -1.48 4.23", "C -3.28 -1.56 5.46", "C -3.25 -2.71 4.60", "C -3.28 -2.25 3.25", "C -3.33 -0.82 3.27", "C -3.33 -0.40 4.63", "H -3.28 -1.58 6.54", "H -3.22 -3.74 4.93", "H -3.25 -2.86 2.36", "H -3.33 -0.18 2.39", "H -3.37 0.62 4.98", "C 0.31 -1.40 5.46", "C 0.28 -0.26 4.60", "C 0.30 -0.72 3.25", "C 0.35 -2.15 3.27", "C 0.36 -2.57 4.64", "H 0.30 -1.39 6.54", "H 0.24 0.77 4.92", "H 0.27 -0.11 2.36", "H 0.36 -2.79 2.40", "H 0.40 -3.59 4.99"], "nearest_atoms_of_the_slab": ["O 0.00 0.00 0.00", "O -2.97 -2.97 0.00", "O -2.97 0.00 0.00", "O 0.00 -2.97 0.00", "Mg -4.46 -1.49 -0.04", "Mg 1.49 -1.49 -0.04", "Mg 1.49 1.48 -0.04", "Mg -4.46 -4.46 -0.04", "Mg -4.46 1.48 -0.04", "Mg 1.49 -4.46 -0.04", "Mg -1.49 -1.49 -0.02", "Mg -1.49 1.48 -0.04", "Mg -1.48 -4.46 -0.04", "O -5.94 0.00 0.00", "O 2.96 -2.97 0.00", "O 2.96 0.00 0.00", "O -5.94 -2.97 0.00", "O 0.00 2.96 0.00", "O -2.97 -5.94 0.00"]}}, "orbital_levels_from_the_vacuum_eV": {"about": "A thin slab's edges differ from a thick crystal's, and may be those of either face. An empty level within 1.2 eV of the vacuum is left out.", "r²SCAN+rVV10": {"clean_slab_over_the_whole_zone": {"highest_filled": -5.45, "lowest_empty": -1.36}, "free_adsorbate": {"highest_filled": -4.82}, "with_the_adsorbate_on_the_mesh": {"highest_filled": -4.76, "lowest_empty": -1.31, "shares_of_those_on_the_adsorbate": [0.99, 0.09]}}, "HSE06": {"clean_slab_over_the_whole_zone": {"highest_filled": -6.1, "lowest_empty": -1.22}, "free_adsorbate": {"highest_filled": -5.63}, "with_the_adsorbate_on_the_mesh": {"highest_filled": -5.53, "shares_of_those_on_the_adsorbate": [0.99]}}}, "runs_below": "They are those on the slab with its adsorbate, and any that ran out of memory. The references' had like inputs, and are left out with their warnings. The first steps were stopped after six on purpose, which the DFT code can call a failure.", "run_times": ["relaxations with a learned potential, and not DFT (117 atoms): 41 s on one shared H100.", "search for poses with the learned potential PET-MAD-S 1.6.0 and D3, 2 runs (117 atoms): 1,527 to 1,618 s each on 16 vCPUs (AMD EPYC).", "r²SCAN+rVV10 first steps from several poses in the DFT code, 4 runs (117 atoms): 247 to 442 s each on 8 vCPUs (AMD EPYC, Intel Xeon).", "r²SCAN+rVV10 relaxation, 2 runs (117 atoms): 46 to 375 s each on 8 vCPUs (AMD EPYC).", "r²SCAN+rVV10 single point, 2 runs (117 atoms): 208 to 277 s each on 8 vCPUs (AMD EPYC).", "rev-vdW-DF2 and RPBE single points (117 atoms): 50 s on 8 vCPUs (AMD EPYC).", "HSE06 single point (117 atoms): 19 s on one H100.", "ωB97M-V single point (117 atoms): 34 s on one H200."]}